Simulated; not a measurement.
{"formula": "Na2ZnSiS4", "space_group": "I-4", "property": "effective masses", "method": {"name": "r²SCAN without spin–orbit coupling or phonons, as the bare bands' conductivity masses, averaged over each edge's carriers at 300 K", "program": "The DFT code and BoltzTraP2 26.3.1", "known_error": "In our tests against HSE06 with spin–orbit coupling, r²SCAN's mean masses were 8% off for the electrons of 12 semiconductors and 13% off for the holes of nine, which were mostly too light."}, "notes": ["A carrier's mass is the harmonic mean over directions.", "The distance to the next band is the least at one k-point, among the states within 0.1 eV of the edge.", "Coordinates of k are in the reciprocal axes of the conventional cell.", "The remaining notes are on the crystal's structure and ground state.", "The gap in r²SCAN is typically 20 to 30% too narrow, by our tests."], "caution": "Some of these results are doubtful; see the notes after them.", "values": {"electron_mass_mₑ": 0.32, "electron_masses_by_direction_mₑ": {"in the ab plane": 0.32, "along c": 0.34}, "electron_density_of_states_mass_mₑ": 0.32, "effective_density_of_conduction_states_at_300_K_per_cm3": 4.4e+18, "conduction_bottom_at": "Γ", "distance_to_the_next_conduction_band_eV": 0.41, "hole_mass_mₑ": 2.7, "hole_masses_by_direction_mₑ": {"in the ab plane": 2.4, "along c": 3.6}, "hole_density_of_states_mass_mₑ": 7.3, "effective_density_of_valence_states_at_300_K_per_cm3": 5e+20, "valence_top_at": "zone-boundary point k = (0.5, 0.5, 0)", "distance_to_the_next_valence_band_eV": 0.16}, "structure": {"cell": {"a": 6.283, "c": 8.927}, "sites": [["Na", "2a", 0, 0, 0], ["Na", "2c", 0, 0.5, 0.25], ["Zn", "2b", 0, 0, 0.5], ["Si", "2d", 0, 0.5, 0.75], ["S", "8g", 0.1785, 0.2718, 0.6256]], "relaxed_in": "r²SCAN", "starting_structure": "a calculated one, made by putting other elements into a structure from the Materials Project or the Crystallography Open Database and relaxing it with the learned potential PET-OMat"}, "ground_state": {"method": "r²SCAN", "program": "dft", "energy_above_hull_meV_per_atom": 17, "magnetic_order": "none"}, "notes_on_the_results": {"notes": ["HSE06 puts the valence top at Γ, so the holes' masses may differ from these."]}, "run_times": {"this_property": ["r²SCAN single point with band energies, 2 runs (8 atoms, 4×4×4 k-mesh): 15 s (bands at 59 k-points) and 18 s (bands at 48 k-points) on 4 vCPUs.", "r²SCAN single point with band energies, 4 runs (8 atoms, 4×4×4 k-mesh): from 7 s (bands at 261 k-points) to 16 s (bands at 285 k-points) on 16 vCPUs (Intel Xeon), summing to 48 s.", "BoltzTraP2, band interpolation and Boltzmann transport (8 atoms, 5 bands, 617 irreducible k-points): 20 s on 4 vCPUs (AMD EPYC).", "Together these used 16 vCPU-minutes."]}}